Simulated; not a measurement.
{"formula": "Zr3Ir2Zn", "space_group": "Pmma", "property": "Mössbauer parameters", "of": {"nucleus": "193Ir"}, "method": {"name": "r²SCAN", "program": "dft", "known_error": "These runs use's own PAW data, which differ from the ground state's."}, "notes": ["Spin–orbit coupling is left out, which can move the gradients at and beside Ir. In our tests it moved some heavy elements' by next to nothing, and Bi's in Bi₂Se₃ by over half."], "structure": {"cell": {"a": 14.106, "b": 3.093, "c": 4.967}, "sites": [["Zr", "2e", 0.25, 0, 0.2333], ["Zr", "4i", 0.0747, 0, 0.7838], ["Ir", "4j", 0.0915, 0.5, 0.321], ["Zn", "2f", 0.25, 0.5, 0.7136]], "relaxed_in": "r²SCAN", "starting_structure": "a calculated one, made by putting other elements into a structure from the Materials Project or the Crystallography Open Database and relaxing it with the learned potential PET-OMat"}, "values": {"sites": {"Ir": {"isomer_shift_mm_per_s": 1.44, "quadrupole_splitting_mm_per_s": -3.09, "Vzz_1e21_V_per_m2": -18.8, "asymmetry": 0.66, "Vzz_axis": "towards a neighbouring Zn"}}}, "ground_state": {"method": "r²SCAN", "program": "dft", "energy_above_hull_meV_per_atom": 66, "magnetic_order": "none"}, "notes_on_the_results": {"notes": ["The parameters are for atoms at rest. Velocities are for the γ ray of 73 keV. The splitting has the sign of eQVzz, for the ground level's tabulated quadrupole moment Q of +751 mb (Stone, IAEA, INDC(NDS)-0833, 2021).", "By Löwdin's projections in the DFT code, Ir's d orbitals hold 7.97 electrons, and dxy + dx²−y² − (dxz + dyz)/2 − dz² is −0.08, with z along the axis of Vzz. These counts move charge from anions to cations, so they compare only between sites with like neighbours, and to about 0.03 electron. A positive imbalance makes Vzz more positive, but uneven p orbitals, which aren't counted, often outweigh it.", "The isomer shift is against Ir metal, from the density at the nucleus by a straight line that is fitted to the measured shifts of 7 sites. So few sites make the known error itself unsure, and five of them are complex ions, which we calculated in salts of our own choice."]}, "run_times": {"this_property": ["r²SCAN single point with electric field gradients (12 atoms, 900 k-points): 99 s on 4 vCPUs (Intel Xeon).", "r²SCAN single point with electric field gradients on a coarser k-mesh as a check (12 atoms, 432 k-points): 33 s on 4 vCPUs (Intel Xeon).", "r²SCAN single point (12 atoms, 432 k-points): 15 s on 16 vCPUs (AMD EPYC).", "Together these used 13 vCPU-minutes."]}}